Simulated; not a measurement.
{"material": "amorphous Si₅₉B₃₂Al₉ oxynitride with 6% N", "family": "silicate glasses and oxynitrides", "design": {"base": "Si", "second": "B", "second_percent": 32, "third": "Al", "third_percent": 9, "fourth": null, "fourth_percent": 0, "nitrogen": 6}, "nominal_atomic_percent": {"Al": 3.28, "B": 11.67, "N": 3.81, "O": 59.73, "Si": 21.51}, "method": "One cell of this glass, which learned potentials quenched from the melt and DFT then relaxed. One cell's values scatter about the glass's. Springs kept the hot anions from pairing. So fast a quench leaves more disorder than a real glass has, and the composition may really crystallise or unmix. VASP then calculated the cells in r²SCAN+rVV10 at one k-point, without spin. A cell counts as relaxed if no force is over 0.15 eV/Å. A learned potential proposes how the ions follow a strain or a field, and directions in which it slides are pinned. That can leave one cell's modulus a fifth too high. The moduli are Voigt's averages, an upper bound. Neighbours are counted within 1.32 times the cation's usual distance to its three nearest anions, and their means are over the cations. The mean bond length averages each kind of bond's median. The formation energy is from the elements' crystals and molecules, whose runs had their own cutoff and k-meshes, with no correction. The electrons' responses are plain r²SCAN's. The spectrum is of independent electrons on a finer mesh, with the empty bands raised by HSE06's shift. Tauc's line is fitted where α is 30,000 to 200,000 per cm, and no gap is given where it ends well below the cells' lowest transitions. The index is at 633 nm, from ε∞ in a finite field, with that spectrum's dispersion.", "check_against_measurements": {"summary": "Against measurements on dense films and bulk glasses of oxides and oxynitrides, this method's mean error, and its root-mean-square error in a change, were: density 1% low and 5% (45 cases); Young's modulus 18% low and 21% (29 cases); index 1% high and 3% (34 cases); dielectric constant κ 3% low and 37% (76 cases); Tauc gap 13% low and 23% (31 cases, and 1 with no value). Over amorphous materials of all sorts, they were 1% high and 2% for 50 bond lengths, and 1% high and 13% for 53 coordination numbers. No formation energy or thermal conductivity was compared.", "properties": {"density": {"bar": "met", "least_change_taken_as_resolved": "12%"}, "Young's modulus": {"bar": "missed, with an error in a change of 21% (23% among films), against a bar of 11% and 64% for predicting no change", "least_change_taken_as_resolved": "26%"}, "refractive index": {"bar": "missed, with an error in a change of 4.1% among films, against a bar of 3.5% and 19% for predicting no change", "least_change_taken_as_resolved": "7%"}, "dielectric constant κ": {"bar": "missed, with an error in a change of 37% (45% among films), against a bar of 15% and 90% for predicting no change", "least_change_taken_as_resolved": "57%"}, "Tauc gap": {"bar": "missed, with an error in a change of 23%, against a bar of 9% and 39% for predicting no change", "least_change_taken_as_resolved": "26%"}, "mean bond length": {"bar": "missed, with an error in a change of 2.7% among films, against a bar of 2% and 22% for predicting no change", "least_change_taken_as_resolved": "4%"}, "mean coordination number": {"bar": "missed, with an error in a change of 13% (15% among films), against a bar of 10% and 69% for predicting no change", "least_change_taken_as_resolved": "17%"}}}, "caution": "Some of these results are doubtful; see the notes after them.", "atoms_in_the_cell": {"Al": 3, "B": 11, "N": 4, "O": 57, "Si": 21}, "density_g_per_cm3": 2.201, "youngs_modulus_gpa": 73.134, "mean_coordination": 3.657, "mean_bond_length_angstrom": 1.574, "formation_energy_ev_per_atom": -2.71, "static_dielectric_constant": 4.233, "refractive_index": 1.505, "tauc_gap_ev": 7.271, "bulk_modulus_gpa": 53.267, "shear_modulus_gpa": 28.766, "electronic_dielectric_constant": 2.239, "hse06_gap_between_levels_at_gamma_ev": 6.236, "failures": [], "structure_from_the_learned_potential": {"cubic_cell_side_angstrom": 10.985, "positions_angstrom": {"Al": [[10.558, 9.337, 5.96], [6.134, 4.913, 7.241], [8.973, 1.381, 9.38]], "B": [[0.038, 3.338, 8.899], [2.796, 0.79, 6.103], [4.499, 6.31, 2.644], [7.48, 5.612, 0.706], [2.084, 3.444, 10.38], [6.54, 9.126, 10.539], [0.556, 9.034, 3.708], [10.07, 7.328, 9.274], [8.129, 5.8, 2.966], [4.005, 4.186, 8.915], [7.865, 8.588, 5.409]], "N": [[7.727, 10.073, 5.353], [7.648, 6.555, 1.797], [5.307, 7.309, 3.18], [7.497, 2.271, 10.086]], "O": [[6.011, 0.281, 3.345], [8.949, 6.542, 9.193], [4.701, 8.984, 5.338], [4.271, 6.505, 5.633], [7.391, 4.733, 3.295], [0.796, 3.139, 10.065], [0.343, 7.67, 3.998], [6.685, 2.32, 1.717], [2.758, 4.17, 9.381], [5.823, 9.896, 7.578], [4.266, 4.71, 7.565], [4.078, 0.323, 6.184], [7.788, 0.512, 7.993], [10.702, 5.999, 6.001], [1.78, 0.217, 6.807], [6.566, 6.376, 8.003], [0.073, 0.692, 2.277], [2.682, 3.045, 0.555], [1.474, 9.408, 2.777], [9.75, 10.985, 10.026], [6.116, 8.659, 0.78], [10.034, 2.49, 8.617], [3.841, 5.428, 2.13], [3.329, 9.247, 7.669], [9.201, 2.038, 1.019], [6.888, 7.648, 5.358], [6.836, 3.44, 7.747], [6.447, 2.578, 4.328], [5.421, 1.355, 8.65], [1.018, 8.697, 6.589], [8.628, 3.835, 5.448], [9.714, 10.181, 7.163], [2.524, 0.693, 1.728], [9.23, 6.145, 3.698], [0.153, 6.972, 8.514], [10.133, 8.421, 10.071], [8.072, 4.39, 0.793], [9.21, 8.073, 5.522], [9.634, 2.532, 3.493], [0.302, 3.127, 5.338], [5.067, 3.722, 9.607], [1.053, 9.935, 8.945], [4.311, 2.278, 2.647], [7.367, 8.969, 3.05], [6.324, 10.428, 10.169], [2.097, 6.097, 7.129], [9.177, 1.38, 5.831], [0.287, 4.384, 8.041], [10.834, 9.96, 4.388], [1.854, 2.99, 3.102], [6.775, 5.943, 10.573], [2.602, 1.83, 5.282], [7.147, 8.36, 9.612], [0.812, 10.005, 0.419], [6.219, 4.91, 5.544], [2.679, 4.381, 5.267], [8.568, 0.247, 2.915]], "Si": [[2.829, 2.278, 1.989], [7.387, 10.473, 3.672], [3.289, 5.42, 6.328], [1.815, 3.102, 4.72], [7.181, 3.97, 4.708], [4.477, 9.83, 6.69], [6.3, 0.012, 8.646], [5.823, 1.876, 2.999], [0.527, 5.839, 7.429], [5.292, 7.552, 4.913], [6.617, 7.889, 2.112], [10.154, 6.863, 4.77], [7.802, 2.791, 0.66], [1.242, 10.693, 1.79], [7.351, 6.784, 9.316], [9.629, 1.347, 2.414], [6.256, 2.725, 9.048], [10.892, 9.875, 10.079], [1.776, 9.722, 7.552], [9.736, 2.713, 5.09], [8.554, 0.084, 6.538]]}}, "structure_relaxed_by_dft": {"cubic_cell_side_angstrom": 10.986, "positions_angstrom": {"Al": [[10.556, 9.333, 5.962], [6.135, 4.91, 7.232], [8.971, 1.382, 9.374]], "B": [[0.032, 3.336, 8.891], [2.797, 0.788, 6.102], [4.492, 6.302, 2.675], [7.482, 5.611, 0.707], [2.079, 3.44, 10.378], [6.535, 9.124, 10.546], [0.564, 9.044, 3.711], [10.067, 7.333, 9.275], [8.134, 5.804, 2.964], [4.01, 4.185, 8.912], [7.868, 8.592, 5.417]], "N": [[7.735, 10.076, 5.355], [7.65, 6.557, 1.796], [5.314, 7.306, 3.184], [7.5, 2.272, 10.083]], "O": [[6.008, 0.276, 3.337], [8.943, 6.549, 9.187], [4.715, 8.992, 5.333], [4.27, 6.513, 5.637], [7.402, 4.729, 3.292], [0.788, 3.136, 10.063], [0.34, 7.679, 3.998], [6.682, 2.316, 1.711], [2.759, 4.149, 9.369], [5.826, 9.901, 7.588], [4.272, 4.715, 7.564], [4.085, 0.328, 6.185], [7.796, 0.519, 7.998], [10.711, 5.998, 5.999], [1.778, 0.195, 6.79], [6.558, 6.371, 7.998], [0.07, 0.689, 2.273], [2.674, 3.064, 0.561], [1.485, 9.424, 2.781], [9.758, 0.006, 10.015], [6.116, 8.656, 0.786], [10.03, 2.486, 8.603], [3.815, 5.411, 2.2], [3.334, 9.243, 7.658], [9.2, 2.031, 1.018], [6.892, 7.65, 5.364], [6.831, 3.432, 7.733], [6.451, 2.572, 4.327], [5.423, 1.355, 8.647], [1.01, 8.68, 6.59], [8.626, 3.841, 5.451], [9.717, 10.179, 7.169], [2.525, 0.708, 1.723], [9.229, 6.153, 3.701], [0.149, 6.97, 8.516], [10.134, 8.426, 10.076], [8.073, 4.386, 0.796], [9.215, 8.074, 5.531], [9.636, 2.533, 3.499], [0.302, 3.14, 5.341], [5.075, 3.726, 9.603], [1.058, 9.926, 8.942], [4.31, 2.288, 2.653], [7.378, 8.966, 3.056], [6.335, 10.433, 10.175], [2.1, 6.096, 7.14], [9.187, 1.386, 5.84], [0.29, 4.386, 8.038], [10.845, 9.971, 4.399], [1.851, 2.996, 3.107], [6.779, 5.936, 10.569], [2.598, 1.84, 5.296], [7.131, 8.355, 9.611], [0.814, 10.014, 0.417], [6.213, 4.913, 5.534], [2.683, 4.385, 5.274], [8.565, 0.252, 2.921]], "Si": [[2.83, 2.294, 1.991], [7.386, 10.472, 3.677], [3.292, 5.427, 6.333], [1.816, 3.108, 4.726], [7.179, 3.971, 4.702], [4.488, 9.834, 6.686], [6.309, 0.016, 8.652], [5.822, 1.872, 2.995], [0.526, 5.842, 7.428], [5.3, 7.552, 4.912], [6.619, 7.89, 2.12], [10.156, 6.864, 4.77], [7.803, 2.791, 0.659], [1.249, 10.702, 1.786], [7.345, 6.781, 9.312], [9.63, 1.349, 2.416], [6.262, 2.724, 9.044], [10.895, 9.878, 10.076], [1.778, 9.708, 7.545], [9.737, 2.72, 5.096], [8.561, 0.086, 6.539]]}}, "notes_on_the_results": {"known_limit": "Over the 6 cells of amorphous Si₅₉B₃₂Al₉ oxynitride with 6% N, 7 of the 69 B atoms have only two neighbours. The learned potential's fast quench often leaves such atoms, so boron's coordination here, and the properties that depend on it, needn't be a real glass's."}, "run_times": ["melt and quench on the learned potential PET-MAD-S 1.6 (with VASP's single points, to correct its pressure), 6 runs (96 to 101 atoms): 6,522 to 7,280 s each on 4 vCPUs (AMD EPYC).", "r²SCAN+rVV10 relaxation in VASP, 6 runs (96 to 101 atoms): 313 to 980 s each on 16 vCPUs (AMD EPYC, Intel Xeon).", "r²SCAN response to a field in VASP, 4 runs (96 to 101 atoms): 774 to 1,510 s each on 16 vCPUs (AMD EPYC, Intel Xeon).", "r²SCAN response to a field in VASP (again, by damped steps, as the Born charges had missed their sum rule), 2 runs (96 to 99 atoms): 952 to 3,170 s each on 16 vCPUs (AMD EPYC, Intel Xeon).", "r²SCAN+rVV10 force constants in VASP, 4 runs (96 to 101 atoms): 560 to 815 s each on 16 vCPUs (AMD EPYC).", "r²SCAN+rVV10 elastic constants in VASP, 6 runs (96 to 101 atoms): 659 to 954 s each on 16 vCPUs (AMD EPYC, Intel Xeon).", "HSE06 levels in VASP, 4 runs (96 to 101 atoms): 88 to 430 s each on 16 vCPUs (AMD EPYC, Intel Xeon).", "r²SCAN optical spectrum in VASP, 4 runs (96 to 101 atoms): 338 to 856 s each on 16 vCPUs (AMD EPYC, Intel Xeon)."]}